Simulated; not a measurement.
{"material": "Sn(100) on Ca-ended CaTiO₃(010) (orthorhombic perovskite structure)", "family": "metal films on oxides and halides", "design": {"metal": "Sn(100)", "substrate": "CaTiO3(010):Ca"}, "interface": "Sn(100) on Ca-ended CaTiO₃(010) (orthorhombic perovskite structure)", "metal_structure": "β-tin", "model": "A clean film on a clean face, at 0 K. It is strained to a common cell with at least six of its atoms to a layer, and never to a smaller one or a multiple of that, even where the two lattices match, so it usually meets the face at many different sites. The work of adhesion is the work to part them, or twice the metal's surface energy if that is less. The contact angle follows from it by the Young–Dupré equation.", "method": "r²SCAN+rVV10 with PAW at 450 eV, in the DFT code. The learned potential PET-MAD searched for the face's reconstruction and the film's placing, and DFT relaxed the lowest that it found, with the ceramic's lower half held and the film's outer layers rigid. There is no dipole correction. Each material's crystal and surface energy, and an insulator's band edges, were calculated once beforehand, and aren't among this design's timed runs.", "check_against_measurements": {"summary": "The work of adhesion was compared with published wetting, mostly read at second hand (Harding 1970, Ogino 1973, Li 1992, Gladkikh 2015, and others). Nearly all is of liquid drops, whose works were divided by 0.78, the median ratio of the liquids' measured tensions to the calculated surface energies. On 46 pairs, changes were 0.73 J/m² off, against 0.84 for predicting none, but changes of substrate alone were no better than predicting none, and Fe, Co and Ni on silica came out about 1 J/m² too low. So the least change is supported only for a change of metal. A single contact angle, fitted to all pairs, does better, at 0.60. Pairs that reacted in the laboratory were left out, though some are allowed here, such as Ti on MgO. The angle was not scored, and the height and the barrier are unchecked. Three pairs that were found later, on Y₂O₃ and BaTiO₃, were missed by 0.4 to 0.6 J/m², and leave those figures nearly as they are. Only 16 of the listed crystals were compared, so the rest are unchecked, as are films of Sb, Bi and compounds.", "properties": {"work of adhesion": {"bar": "missed, with an error in a change of 0.73 J/m² where at most 0.45 was allowed, and 73% of signs right where 80% were needed", "least_change_taken_as_resolved": "0.8 J/m²"}}, "failed": {"a work of adhesion's change between two substrates": "an error in a change of 0.68 J/m², against a bar of 0.45 and 0.60 for predicting no change"}}, "warnings": ["This face's ending names its highest atoms, or an ionic crystal's highest cation, which needn't make up its whole outer plane.", "A barrier below about 1 eV may be no barrier at all, since r²SCAN's Fermi level stops near its own conduction edge, which lies up to 0.8 eV below HSE06's.", "There is no Hubbard U, and no spin unless the metal is a magnet, so electrons that pass to the oxide's cations are poorly described."], "work_of_adhesion_J_per_m2": 0.67, "work_to_part_J_per_m2": 0.67, "work_to_part_before_sides_relax_J_per_m2": 0.95, "work_to_part_by_PET_MAD_J_per_m2": 0.33, "given_back_as_sides_relax_J_per_m2": {"film": 0.14, "ceramic": 0.14}, "contact_angle_degrees": 83, "metal_surface_energy_J_per_m2": 0.59, "ceramic_surface_energy_mean_of_both_faces_J_per_m2": 1.47, "first_layer_above_highest_ceramic_atom_angstrom": 2.74, "first_layer_to_nearest_ceramic_atom": {"Sn–Ca": {"least_angstrom": 3.21, "mean_angstrom": 3.44, "film_atoms": 16, "film_atoms_near_the_least": 13, "near_means_within_angstrom": 0.35}, "Sn–O": {"least_angstrom": 2.17, "mean_angstrom": 3.26, "film_atoms": 16, "film_atoms_near_the_least": 4, "near_means_within_angstrom": 0.35}, "Sn–Ti": {"least_angstrom": 4.1, "mean_angstrom": 4.97, "film_atoms": 16, "film_atoms_near_the_least": 4, "near_means_within_angstrom": 0.35}}, "in_the_top_angstrom_of_a_cell_of_the_bare_face": "2 O and 2 Ca", "area_angstrom2": 145.4, "film_principal_strains": [0.0234, -0.0407], "angle_as_laid_between_film_shortest_in_plane_bond_and_face_shortest_repeat_degrees": 12.7, "k_mesh": [2, 2, 1], "electron_barrier_with_HSE06_edges_eV": 0.83, "ceramic_HSE06_gap_on_its_mesh_eV": 3.94, "barrier_range_over_the_middle_atoms_eV": 0.5, "barrier_definition": "The bulk's HSE06 conduction edge, lined up on the electrostatic potential at the slab's middle atoms, less the slab's r²SCAN+rVV10 Fermi level. The range is the span of those atoms' line-ups. That span is between single sites of a thin, relaxed slab, and isn't the mean's error. In 173 test designs the innermost atoms alone moved the mean by at most about 0.25 eV.", "bulk_HSE06_and_r2SCAN_edges_seconds_on_16_CPUs": 83, "crystals": ["CaTiO₃ is indexed in Pnma, with a = 5.435 Å, b = 7.608 Å, c = 5.350 Å, as DFT relaxed it. It started from the Crystallography Open Database's entry 1567488, which PET-MAD relaxed first."], "structure_relaxed_by_PET_MAD": {"cell_angstrom": [[-10.701, 5.435, 0.0], [-5.35, -10.869, 0.0], [0.0, 0.0, 36.523]], "elements": ["Ca", "Ca", "Ca", "Ca", "Ca", "Ca", "Ca", "Ca", "Ca", "Ca", "O", "O", "O", "O", "O", "O", "O", "O", "O", "O", "O", "O", "O", "O", "O", "O", "O", "O", "O", "O", "Ti", "Ti", "Ti", "Ti", "Ti", "Ti", "Ti", "Ti", "Ti", "Ti", "O", "O", "O", "O", "O", "O", "O", "O", "O", "O", "Ca", "Ca", "Ca", "Ca", "Ca", "Ca", "Ca", "Ca", "Ca", "Ca", "O", "O", "O", "O", "O", "O", "O", "O", "O", "O", "O", "O", "O", "O", "O", "O", "O", "O", "O", "O", "Ti", "Ti", "Ti", "Ti", "Ti", "Ti", "Ti", "Ti", "Ti", "Ti", "O", "O", "O", "O", "O", "O", "O", "O", "O", "O", "Ca", "Ca", "Ca", "Ca", "Ca", "Ca", "Ca", "Ca", "Ca", "Ca", "O", "O", "O", "O", "O", "O", "O", "O", "O", "O", "O", "O", "O", "O", "O", "O", "O", "O", "O", "O", "Ti", "Ti", "Ti", "Ti", "Ti", "Ti", "Ti", "Ti", "Ti", "Ti", "O", "O", "O", "O", "O", "O", "O", "O", "O", "O", "Ca", "Ca", "Ca", "Ca", "Ca", "Ca", "Ca", "Ca", "Ca", "Ca", "O", "O", "O", "O", "O", "O", "O", "O", "O", "O", "O", "O", "O", "O", "O", "O", "O", "O", "O", "O", "Ti", "Ti", "Ti", "Ti", "Ti", "Ti", "Ti", "Ti", "Ti", "Ti", "O", "O", "O", "O", "O", "O", "O", "O", "O", "O", "Sn", "Sn", "Sn", "Sn", "Sn", "Sn", "Sn", "Sn", "Sn", "Sn", "Sn", "Sn", "Sn", "Sn", "Sn", "Sn", "Sn", "Sn", "Sn", "Sn", "Sn", "Sn", "Sn", "Sn", "Sn", "Sn", "Sn", "Sn", "Sn", "Sn", "Sn", "Sn", "Sn", "Sn", "Sn", "Sn", "Sn", "Sn", "Sn", "Sn", "Sn", "Sn", "Sn", "Sn", "Sn", "Sn", "Sn", "Sn", "Sn", "Sn", "Sn", "Sn", "Sn", "Sn", "Sn", "Sn", "Sn", "Sn", "Sn", "Sn", "Sn", "Sn", "Sn", "Sn"], "positions_angstrom": [[-7.956, -5.697, 18.985], [-7.968, -0.248, 19.05], [-13.34, -0.261, 19.019], [-2.675, -0.282, 18.996], [-13.314, -5.588, 18.961], [-5.324, 2.462, 19.032], [-10.759, -2.984, 19.039], [-5.404, -8.408, 19.024], [-5.424, -2.851, 18.936], [-10.743, 2.394, 19.024], [-7.674, -8.018, 19.093], [-7.747, -2.635, 19.28], [-13.002, -2.608, 19.066], [-2.288, -2.592, 19.058], [-7.597, 2.882, 19.248], [-0.397, 0.111, 19.247], [-5.648, -5.263, 19.259], [-11.064, -5.286, 19.069], [-11.103, 0.096, 19.064], [-5.685, 0.098, 19.103], [-3.763, 1.119, 17.493], [-9.104, -4.325, 17.502], [-14.509, -4.296, 17.519], [-3.756, -4.316, 17.5], [-9.102, 1.136, 17.578], [-9.616, -7.043, 17.486], [-9.61, -1.621, 17.523], [-4.27, -7.006, 17.545], [-4.238, -1.581, 17.457], [-9.596, 3.853, 17.606], [-8.006, -8.198, 17.296], [-8.082, -2.764, 17.193], [-13.355, -2.744, 17.275], [-2.636, -2.764, 17.273], [-8.038, 2.689, 17.221], [-10.714, -5.485, 17.285], [-10.726, -0.047, 17.281], [-5.314, -5.456, 17.205], [-5.362, -0.029, 17.296], [-10.683, 5.387, 17.187], [-6.918, -6.512, 16.976], [-6.952, -1.126, 17.02], [-12.29, -1.101, 16.896], [-1.566, -1.085, 16.931], [-12.31, -6.535, 16.951], [-6.423, -9.265, 16.98], [-6.437, -3.806, 17.022], [-11.809, -3.828, 16.904], [-11.768, 1.616, 16.899], [-6.447, 1.633, 16.983], [-2.676, 0.202, 15.289], [-8.006, -5.254, 15.28], [-13.312, -5.193, 15.273], [-2.631, -5.208, 15.267], [-7.972, 0.209, 15.297], [-5.397, -7.94, 15.29], [-5.372, -2.503, 15.296], [-10.751, -2.493, 15.272], [-10.743, 2.917, 15.244], [-10.711, -7.947, 15.3], [-8.387, -8.248, 15.286], [-8.407, -2.83, 15.334], [-13.8, -2.822, 15.275], [-3.067, -2.821, 15.268], [-8.424, 2.604, 15.352], [-10.313, -5.552, 15.276], [-10.273, -0.11, 15.282], [-4.967, -5.522, 15.332], [-5.004, -0.096, 15.285], [-15.633, -5.56, 15.336], [-6.455, -9.312, 13.698], [-6.469, -3.865, 13.703], [-11.824, -3.869, 13.691], [-11.821, 1.56, 13.681], [-6.478, 1.578, 13.698], [-6.896, -6.58, 13.692], [-6.92, -1.154, 13.691], [-12.251, -1.154, 13.694], [-1.549, -1.145, 13.698], [-12.265, -6.59, 13.692], [-10.697, -5.428, 13.417], [-10.688, 0.009, 13.419], [-5.356, -5.432, 13.375], [-5.348, 0.0, 13.411], [-5.355, -10.857, 13.377], [-8.04, -8.15, 13.411], [-8.022, -2.715, 13.37], [-13.383, -2.706, 13.418], [-2.686, -2.711, 13.41], [-8.013, 2.721, 13.381], [-9.577, -7.024, 13.09], [-9.576, -1.6, 13.099], [-4.241, -7.008, 13.1], [-4.238, -1.58, 13.091], [-9.586, 3.841, 13.116], [-3.792, 1.13, 13.102], [-9.132, -4.302, 13.105], [-14.499, -4.312, 13.093], [-3.802, -4.305, 13.094], [-9.134, 1.138, 13.101], [-8.072, -5.664, 11.477], [-8.072, -0.229, 11.477], [-13.422, -0.229, 11.477], [-2.721, -0.229, 11.477], [-13.422, -5.664, 11.477], [-5.304, 2.489, 11.477], [-10.655, -2.946, 11.477], [-5.304, -8.381, 11.477], [-5.304, -2.946, 11.477], [-10.655, 2.489, 11.477], [-7.612, -8.049, 11.477], [-7.612, -2.615, 11.477], [-12.963, -2.615, 11.477], [-2.262, -2.615, 11.477], [-7.612, 2.82, 11.477], [-0.414, 0.103, 11.477], [-5.764, -5.332, 11.477], [-11.115, -5.332, 11.477], [-11.115, 0.103, 11.477], [-5.764, 0.103, 11.477], [-3.805, 1.175, 9.913], [-9.155, -4.26, 9.913], [-14.506, -4.26, 9.913], [-3.805, -4.26, 9.913], [-9.155, 1.175, 9.913], [-9.571, -6.977, 9.913], [-9.571, -1.543, 9.913], [-4.22, -6.977, 9.913], [-4.22, -1.543, 9.913], [-9.571, 3.892, 9.913], [-8.01, -8.222, 9.607], [-8.01, -2.787, 9.607], [-13.361, -2.787, 9.607], [-2.66, -2.787, 9.607], [-8.01, 2.648, 9.607], [-10.715, -5.504, 9.607], [-10.715, -0.07, 9.607], [-5.365, -5.504, 9.607], [-5.365, -0.07, 9.607], [-10.715, 5.365, 9.607], [-6.899, -6.56, 9.255], [-6.899, -1.125, 9.255], [-12.25, -1.125, 9.255], [-1.549, -1.125, 9.255], [-12.25, -6.56, 9.255], [-6.476, -9.277, 9.255], [-6.476, -3.843, 9.255], [-11.827, -3.843, 9.255], [-11.827, 1.592, 9.255], [-6.476, 1.592, 9.255], [-2.58, 0.173, 7.539], [-7.931, -5.262, 7.539], [-13.281, -5.262, 7.539], [-13.281, 0.173, 7.539], [-7.931, 0.173, 7.539], [-5.445, -7.979, 7.539], [-5.445, -2.544, 7.539], [-10.795, -2.544, 7.539], [-10.795, 2.89, 7.539], [-10.795, -7.979, 7.539], [-8.463, -8.231, 7.677], [-8.463, -2.796, 7.677], [-13.814, -2.796, 7.677], [-3.112, -2.796, 7.677], [-8.463, 2.638, 7.677], [-10.263, -5.514, 7.677], [-10.263, -0.079, 7.677], [-4.913, -5.514, 7.677], [-4.913, -0.079, 7.677], [-15.614, -5.514, 7.677], [-6.558, -9.444, 6.039], [-6.558, -4.009, 6.039], [-11.909, -4.009, 6.039], [-11.909, 1.426, 6.039], [-6.558, 1.426, 6.039], [-6.817, -6.726, 6.039], [-6.817, -1.292, 6.039], [-12.167, -1.292, 6.039], [-1.466, -1.292, 6.039], [-12.167, -6.726, 6.039], [-10.6, -5.354, 5.876], [-10.6, 0.08, 5.876], [-5.249, -5.354, 5.876], [-5.249, 0.08, 5.876], [-15.95, -5.354, 5.876], [-8.126, -8.072, 5.876], [-8.126, -2.637, 5.876], [-13.477, -2.637, 5.876], [-2.776, -2.637, 5.876], [-8.126, 2.798, 5.876], [-9.534, -6.988, 5.5], [-9.534, -1.553, 5.5], [-4.183, -6.988, 5.5], [-4.183, -1.553, 5.5], [-9.534, 3.882, 5.5], [-3.841, 1.164, 5.5], [-9.192, -4.271, 5.5], [-14.542, -4.271, 5.5], [-3.841, -4.271, 5.5], [-9.192, 1.164, 5.5], [-14.715, -3.504, 22.338], [-20.009, -0.492, 22.153], [-16.114, -5.914, 21.298], [-21.292, -3.328, 22.413], [-17.328, -8.644, 22.32], [-22.717, -6.19, 22.474], [-18.667, -11.499, 22.375], [-24.06, -8.615, 21.382], [-17.453, -2.089, 22.406], [-12.137, -5.027, 22.301], [-18.824, -4.949, 22.354], [-13.266, -7.776, 21.375], [-20.173, -7.752, 22.141], [-14.738, -10.196, 22.292], [-21.438, -10.496, 21.415], [-16.132, -13.041, 22.35], [-16.59, -0.518, 25.083], [-11.252, -3.287, 25.121], [-17.976, -3.261, 25.202], [-12.637, -6.008, 25.072], [-19.294, -6.003, 25.123], [-13.94, -8.694, 24.986], [-20.674, -8.691, 24.931], [-15.317, -11.397, 25.156], [-14.11, -2.271, 25.156], [-19.448, 0.469, 24.909], [-15.487, -4.988, 25.007], [-20.814, -2.208, 25.145], [-16.787, -7.662, 25.059], [-22.137, -4.96, 25.209], [-18.173, -10.376, 25.125], [-23.539, -7.717, 25.106], [-14.545, -3.107, 28.089], [-19.895, -0.39, 28.089], [-15.882, -5.824, 28.089], [-21.233, -3.107, 28.089], [-17.22, -8.542, 28.089], [-22.57, -5.824, 28.089], [-18.558, -11.259, 28.089], [-23.908, -8.542, 28.089], [-17.554, -2.428, 28.089], [-12.204, -5.145, 28.089], [-18.892, -5.145, 28.089], [-13.542, -7.862, 28.089], [-20.23, -7.862, 28.089], [-14.879, -10.58, 28.089], [-21.567, -10.58, 28.089], [-16.217, -13.297, 28.089], [-16.551, -0.39, 31.023], [-11.201, -3.107, 31.023], [-17.889, -3.107, 31.023], [-12.538, -5.824, 31.023], [-19.226, -5.824, 31.023], [-13.876, -8.542, 31.023], [-20.564, -8.542, 31.023], [-15.214, -11.259, 31.023], [-14.21, -2.428, 31.023], [-19.561, 0.29, 31.023], [-15.548, -5.145, 31.023], [-20.899, -2.428, 31.023], [-16.886, -7.862, 31.023], [-22.236, -5.145, 31.023], [-18.223, -10.58, 31.023], [-23.574, -7.862, 31.023]]}, "structure_relaxed_by_DFT": {"cell_angstrom": [[-10.701, 5.435, 0.0], [-5.35, -10.869, 0.0], [0.0, 0.0, 36.523]], "elements": ["Ca", "Ca", "Ca", "Ca", "Ca", "Ca", "Ca", "Ca", "Ca", "Ca", "O", "O", "O", "O", "O", "O", "O", "O", "O", "O", "O", "O", "O", "O", "O", "O", "O", "O", "O", "O", "Ti", "Ti", "Ti", "Ti", "Ti", "Ti", "Ti", "Ti", "Ti", "Ti", "O", "O", "O", "O", "O", "O", "O", "O", "O", "O", "Ca", "Ca", "Ca", "Ca", "Ca", "Ca", "Ca", "Ca", "Ca", "Ca", "O", "O", "O", "O", "O", "O", "O", "O", "O", "O", "O", "O", "O", "O", "O", "O", "O", "O", "O", "O", "Ti", "Ti", "Ti", "Ti", "Ti", "Ti", "Ti", "Ti", "Ti", "Ti", "O", "O", "O", "O", "O", "O", "O", "O", "O", "O", "Ca", "Ca", "Ca", "Ca", "Ca", "Ca", "Ca", "Ca", "Ca", "Ca", "O", "O", "O", "O", "O", "O", "O", "O", "O", "O", "O", "O", "O", "O", "O", "O", "O", "O", "O", "O", "Ti", "Ti", "Ti", "Ti", "Ti", "Ti", "Ti", "Ti", "Ti", "Ti", "O", "O", "O", "O", "O", "O", "O", "O", "O", "O", "Ca", "Ca", "Ca", "Ca", "Ca", "Ca", "Ca", "Ca", "Ca", "Ca", "O", "O", "O", "O", "O", "O", "O", "O", "O", "O", "O", "O", "O", "O", "O", "O", "O", "O", "O", "O", "Ti", "Ti", "Ti", "Ti", "Ti", "Ti", "Ti", "Ti", "Ti", "Ti", "O", "O", "O", "O", "O", "O", "O", "O", "O", "O", "Sn", "Sn", "Sn", "Sn", "Sn", "Sn", "Sn", "Sn", "Sn", "Sn", "Sn", "Sn", "Sn", "Sn", "Sn", "Sn", "Sn", "Sn", "Sn", "Sn", "Sn", "Sn", "Sn", "Sn", "Sn", "Sn", "Sn", "Sn", "Sn", "Sn", "Sn", "Sn", "Sn", "Sn", "Sn", "Sn", "Sn", "Sn", "Sn", "Sn", "Sn", "Sn", "Sn", "Sn", "Sn", "Sn", "Sn", "Sn", "Sn", "Sn", "Sn", "Sn", "Sn", "Sn", "Sn", "Sn", "Sn", "Sn", "Sn", "Sn", "Sn", "Sn", "Sn", "Sn"], "positions_angstrom": [[-7.947, -5.697, 18.933], [-7.979, -0.277, 19.018], [-13.343, -0.272, 18.977], [-2.677, -0.286, 18.954], [-13.304, -5.586, 18.911], [-5.334, 2.455, 18.981], [-10.764, -2.982, 18.979], [-5.398, -8.421, 18.99], [-5.445, -2.844, 18.885], [-10.733, 2.38, 18.982], [-7.659, -8.019, 19.068], [-7.767, -2.654, 19.246], [-13.014, -2.617, 19.045], [-2.269, -2.589, 19.031], [-7.597, 2.898, 19.202], [-0.394, 0.1, 19.191], [-5.64, -5.252, 19.223], [-11.061, -5.29, 19.038], [-11.093, 0.079, 19.043], [-5.7, 0.092, 19.08], [-3.766, 1.115, 17.473], [-9.104, -4.335, 17.468], [-14.509, -4.301, 17.484], [-3.751, -4.319, 17.474], [-9.095, 1.126, 17.559], [-9.614, -7.049, 17.461], [-9.61, -1.624, 17.487], [-4.276, -7.014, 17.52], [-4.235, -1.585, 17.44], [-9.601, 3.842, 17.568], [-8.002, -8.198, 17.273], [-8.086, -2.768, 17.168], [-13.361, -2.746, 17.248], [-2.634, -2.763, 17.252], [-8.036, 2.691, 17.21], [-10.708, -5.489, 17.256], [-10.725, -0.046, 17.254], [-5.312, -5.455, 17.19], [-5.362, -0.028, 17.273], [-10.692, 5.383, 17.177], [-6.912, -6.516, 16.942], [-6.944, -1.14, 16.999], [-12.291, -1.101, 16.873], [-1.57, -1.088, 16.892], [-12.303, -6.538, 16.918], [-6.43, -9.271, 16.947], [-6.446, -3.813, 16.984], [-11.812, -3.825, 16.88], [-11.766, 1.612, 16.876], [-6.449, 1.63, 16.948], [-2.674, 0.22, 15.271], [-7.999, -5.243, 15.263], [-13.315, -5.184, 15.26], [-2.628, -5.193, 15.252], [-7.964, 0.222, 15.29], [-5.404, -7.925, 15.28], [-5.375, -2.491, 15.279], [-10.758, -2.48, 15.257], [-10.747, 2.934, 15.237], [-10.718, -7.931, 15.282], [-8.396, -8.239, 15.274], [-8.423, -2.827, 15.312], [-13.809, -2.811, 15.264], [-3.072, -2.816, 15.257], [-8.435, 2.61, 15.332], [-10.303, -5.54, 15.262], [-10.262, -0.104, 15.271], [-4.952, -5.516, 15.316], [-4.999, -0.091, 15.276], [-15.626, -5.559, 15.313], [-6.454, -9.299, 13.695], [-6.469, -3.855, 13.699], [-11.823, -3.856, 13.686], [-11.816, 1.573, 13.678], [-6.475, 1.588, 13.693], [-6.898, -6.57, 13.686], [-6.924, -1.143, 13.689], [-12.253, -1.141, 13.692], [-1.556, -1.132, 13.69], [-12.267, -6.578, 13.69], [-10.698, -5.429, 13.406], [-10.688, 0.011, 13.409], [-5.351, -5.432, 13.369], [-5.35, 0.001, 13.401], [-5.352, -10.856, 13.377], [-8.037, -8.148, 13.404], [-8.024, -2.714, 13.364], [-13.381, -2.705, 13.408], [-2.683, -2.706, 13.403], [-8.017, 2.722, 13.382], [-9.581, -7.021, 13.077], [-9.579, -1.596, 13.081], [-4.241, -7.004, 13.082], [-4.242, -1.579, 13.08], [-9.588, 3.846, 13.097], [-3.79, 1.131, 13.092], [-9.134, -4.298, 13.085], [-14.496, -4.307, 13.078], [-3.799, -4.302, 13.079], [-9.133, 1.141, 13.085], [-8.072, -5.664, 11.477], [-8.072, -0.229, 11.477], [-13.422, -0.229, 11.477], [-2.721, -0.229, 11.477], [-13.422, -5.664, 11.477], [-5.304, 2.489, 11.477], [-10.655, -2.946, 11.477], [-5.304, -8.381, 11.477], [-5.304, -2.946, 11.477], [-10.655, 2.489, 11.477], [-7.612, -8.049, 11.477], [-7.612, -2.615, 11.477], [-12.963, -2.615, 11.477], [-2.262, -2.615, 11.477], [-7.612, 2.82, 11.477], [-0.414, 0.103, 11.477], [-5.764, -5.332, 11.477], [-11.115, -5.332, 11.477], [-11.115, 0.103, 11.477], [-5.764, 0.103, 11.477], [-3.805, 1.175, 9.913], [-9.155, -4.26, 9.913], [-14.506, -4.26, 9.913], [-3.805, -4.26, 9.913], [-9.155, 1.175, 9.913], [-9.571, -6.977, 9.913], [-9.571, -1.543, 9.913], [-4.22, -6.977, 9.913], [-4.22, -1.543, 9.913], [-9.571, 3.892, 9.913], [-8.01, -8.222, 9.607], [-8.01, -2.787, 9.607], [-13.361, -2.787, 9.607], [-2.66, -2.787, 9.607], [-8.01, 2.648, 9.607], [-10.715, -5.504, 9.607], [-10.715, -0.07, 9.607], [-5.365, -5.504, 9.607], [-5.365, -0.07, 9.607], [-10.715, 5.365, 9.607], [-6.899, -6.56, 9.255], [-6.899, -1.125, 9.255], [-12.25, -1.125, 9.255], [-1.549, -1.125, 9.255], [-12.25, -6.56, 9.255], [-6.476, -9.277, 9.255], [-6.476, -3.843, 9.255], [-11.827, -3.843, 9.255], [-11.827, 1.592, 9.255], [-6.476, 1.592, 9.255], [-2.58, 0.173, 7.539], [-7.931, -5.262, 7.539], [-13.281, -5.262, 7.539], [-13.281, 0.173, 7.539], [-7.931, 0.173, 7.539], [-5.445, -7.979, 7.539], [-5.445, -2.544, 7.539], [-10.795, -2.544, 7.539], [-10.795, 2.89, 7.539], [-10.795, -7.979, 7.539], [-8.463, -8.231, 7.677], [-8.463, -2.796, 7.677], [-13.814, -2.796, 7.677], [-3.112, -2.796, 7.677], [-8.463, 2.638, 7.677], [-10.263, -5.514, 7.677], [-10.263, -0.079, 7.677], [-4.913, -5.514, 7.677], [-4.913, -0.079, 7.677], [-15.614, -5.514, 7.677], [-6.558, -9.444, 6.039], [-6.558, -4.009, 6.039], [-11.909, -4.009, 6.039], [-11.909, 1.426, 6.039], [-6.558, 1.426, 6.039], [-6.817, -6.726, 6.039], [-6.817, -1.292, 6.039], [-12.167, -1.292, 6.039], [-1.466, -1.292, 6.039], [-12.167, -6.726, 6.039], [-10.6, -5.354, 5.876], [-10.6, 0.08, 5.876], [-5.249, -5.354, 5.876], [-5.249, 0.08, 5.876], [-15.95, -5.354, 5.876], [-8.126, -8.072, 5.876], [-8.126, -2.637, 5.876], [-13.477, -2.637, 5.876], [-2.776, -2.637, 5.876], [-8.126, 2.798, 5.876], [-9.534, -6.988, 5.5], [-9.534, -1.553, 5.5], [-4.183, -6.988, 5.5], [-4.183, -1.553, 5.5], [-9.534, 3.882, 5.5], [-3.841, 1.164, 5.5], [-9.192, -4.271, 5.5], [-14.542, -4.271, 5.5], [-3.841, -4.271, 5.5], [-9.192, 1.164, 5.5], [-14.744, -3.506, 22.238], [-20.042, -0.568, 21.984], [-16.128, -5.956, 21.253], [-21.319, -3.352, 22.3], [-17.389, -8.703, 22.151], [-22.762, -6.191, 22.359], [-18.686, -11.513, 22.273], [-24.08, -8.68, 21.35], [-17.418, -2.034, 22.322], [-12.107, -4.926, 22.147], [-18.808, -4.881, 22.232], [-13.268, -7.699, 21.334], [-20.164, -7.654, 21.987], [-14.73, -10.142, 22.211], [-21.439, -10.398, 21.385], [-16.124, -12.981, 22.23], [-16.61, -0.557, 24.91], [-11.278, -3.362, 24.922], [-18.024, -3.314, 25.021], [-12.701, -6.043, 24.826], [-19.314, -6.043, 24.918], [-13.968, -8.753, 24.805], [-20.72, -8.705, 24.702], [-15.368, -11.475, 24.978], [-14.049, -2.139, 24.987], [-19.394, 0.533, 24.661], [-15.456, -4.87, 24.854], [-20.794, -2.11, 24.959], [-16.722, -7.569, 24.8], [-22.094, -4.86, 25.031], [-18.133, -10.242, 24.948], [-23.509, -7.626, 24.94], [-14.552, -3.099, 27.849], [-19.902, -0.381, 27.849], [-15.889, -5.816, 27.849], [-21.24, -3.099, 27.849], [-17.227, -8.533, 27.849], [-22.577, -5.816, 27.849], [-18.564, -11.251, 27.849], [-23.915, -8.533, 27.849], [-17.561, -2.419, 27.849], [-12.211, -5.137, 27.849], [-18.899, -5.137, 27.849], [-13.548, -7.854, 27.849], [-20.237, -7.854, 27.849], [-14.886, -10.571, 27.849], [-21.574, -10.571, 27.849], [-16.224, -13.289, 27.849], [-16.558, -0.381, 30.783], [-11.208, -3.099, 30.783], [-17.896, -3.099, 30.783], [-12.545, -5.816, 30.783], [-19.233, -5.816, 30.783], [-13.883, -8.533, 30.783], [-20.571, -8.533, 30.783], [-15.22, -11.251, 30.783], [-14.217, -2.419, 30.783], [-19.568, 0.298, 30.783], [-15.555, -5.137, 30.783], [-20.906, -2.419, 30.783], [-16.893, -7.854, 30.783], [-22.243, -5.137, 30.783], [-18.23, -10.571, 30.783], [-23.581, -7.854, 30.783]]}, "run_times": ["search of a film's placings with PET-MAD (264 atoms): 256 s on 16 vCPUs (AMD EPYC).", "r²SCAN+rVV10 relaxation of a slab (264 atoms): 728 s on 60 vCPUs (Intel Xeon).", "r²SCAN+rVV10 relaxation of a slab, 4 runs (64 to 200 atoms): 53 to 2,324 s each on 16 vCPUs (AMD EPYC, Intel Xeon).", "r²SCAN+rVV10 levels of a slab (264 atoms): 311 s on 60 vCPUs (Intel Xeon)."]}